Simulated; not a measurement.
{"formula": "Gd6IrO12", "space_group": "R-3", "property": "band gap", "method": {"name": "HSE06, without phonons or spin–orbit coupling", "program": "dft", "known_error": "In our one test on a magnet of a 4d or 5d metal HSE06's gap was about 2 eV wider than the measured one, and in 44 magnetic insulators of 3d metals it missed by 0.7 eV on average."}, "notes": ["Whether the gap is direct is judged in the zone of the magnetic cell, which is twice as large as the crystal's primitive cell and folds its bands.", "Spin–orbit coupling, which is left out, may change this gap.", "The remaining notes are on the crystal's structure and ground state.", "The magnetic orders were compared without spin–orbit coupling, which is strong on Ir, and can change which is lowest.", "r²SCAN can choose the wrong magnetic order, or give one to a crystal that really has none."], "caution": "The crystal's structure or ground state is in some doubt; see the notes after the results.", "structure": {"cell": {"a": 9.893, "c": 9.472}, "sites": [["Gd", "18f", 0.0446, 0.2557, 0.645], ["Ir", "3a", 0, 0, 0], ["O", "18f", 0.0345, 0.2248, 0.402], ["O", "18f", 0.0417, 0.1838, 0.8906]], "relaxed_in": "r²SCAN", "starting_structure": "a guess, made by putting other elements into another crystal's structure, and relaxing or resizing it with learned potentials"}, "values": {"band_gap_eV": 2.08, "gap_type": "indirect", "least_direct_gap_eV": 2.12, "band_gap_with_spin_orbit_eV": null}, "ground_state": {"method": "r²SCAN", "program": "dft", "energy_above_hull_meV_per_atom": 0, "band_gap_eV": 1.04, "band_gap_with_spin_orbit_eV": 0.85, "magnetic_order": "antiferromagnetic"}, "notes_on_the_results": {"notes": ["HSE06 with spin–orbit coupling isn't set up here for magnets. The change that the coupling makes in r²SCAN would leave a gap of 1.90 eV, but what it does to this partly filled shell there needn't hold in HSE06.", "The remaining notes are on the crystal's structure and ground state.", "The ground state's band edges weren't searched for again with spin–orbit coupling, so its gap with that may be too wide."]}, "run_times": {"this_property": ["HSE06 single point with band energies (38 atoms, 3×3×3 k-mesh, bands at 3 k-points, spin-polarised): 8.6 min on 32 vCPUs (Intel Xeon)."]}}